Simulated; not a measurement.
{"subject": "Diffusion of Os along the Σ9 (114)[1-10] symmetric tilt boundary of Mo (bcc)", "series": ["Solutes and the host's own atoms diffusing along the Σ9 (114)[1-10] symmetric tilt boundary of Mo (bcc), in which the moving element changes", "Diffusion of Os along grain boundaries of Mo (bcc), in which the boundary changes", "Diffusion of Os along the Σ9 (114)[1-10] symmetric tilt boundary of metals, in which the host changes"], "method": "Plane-wave PAW r²SCAN, at a cutoff of 540 eV, with no spin–orbit coupling, zero-point energy, tunnelling or entropy. The periodic cell has 144 sites and one defect, 8.9 Å from its images. Its size is fixed, as are the atoms at its second boundary, 13.6 Å away. The perfect crystal's cell has 128 sites, and meshes that are about as dense. A learned potential proposed the defect's forms and the hops between them, some of several atoms at once, within about 4.5 Å of the boundary. An optimiser of ours then relaxed on r²SCAN's forces the forms that might be lowest, and the forms and saddles of the lowest routes, aiming at 0.03 eV/Å, on 5 k-points and with a Gaussian smearing of 0.25 eV. Those runs had no spin. It passed by those of the host's hops that the potential, corrected by the case's DFT results, put about 0.3 eV or more under their route's top. Hops in which atoms pass from site to site in a ring round the cell were left out. Each relaxed hop was traced from end to end, in steps that move no atom by more than about 1 Å, so a short one may have no points but its ends and its top. No frequencies were calculated. Each energy is a single point on 24 k-points, with a search for lower electronic states, extrapolated from a smearing of 0.15 eV. There the program solves a few k-points and interpolates to the rest, and the search's trials take a coarser mesh. The other methods are such single points on r²SCAN's deciding structures, on 24 k-points, scaled to their own volume of Mo: PBEsol (330 eV, lengths × 0.9932) and RPBE (330 eV, lengths × 1.008). Lengths, charges and moments are r²SCAN's. A route is a chain of hops that carries Os on without end, at least partly along the named direction, and its migration barrier is its highest point over that defect's lowest form. A guest and its vacancy or extra atom travel together, within about half the cell's width, so routes on which they part are left out. Each activation energy counts from the lowest state in its own cell, so where the boundary binds the mover it can have a higher one than the crystal and still carry more. An activation energy adds the cost of forming that defect from the lowest state of Os in the same cell, with the host's atoms taken from or given to the perfect crystal.", "known_errors": "In random cases without a gap, a second search, twice as hard and on another potential, changed the easiest direction's value by 0.03 eV on average (2% of the mean value), and by over 0.1 eV in 4 of 32, and the other direction's by 0.02 eV on average (1% of the mean value), and by over 0.1 eV in 3 of 32. In tests, mostly of metals' grain boundaries, a new search in a cell of about twice the area changed the easiest direction's value by 0.15 eV on average (8% of the mean value), and by over 0.1 eV in 7 of 12, and the other direction's by 0.13 eV on average (6% of the mean value), and by over 0.1 eV in 3 of 11. One ordered boundary or interface at 0 K isn't a real one, which is more disordered and has many routes.", "lab_check": "This sort missed its lab check, of activation energies in metals. Differences between guests in one metal were off by 0.41 eV, or 148% of their measured size. Differences between metals' self-diffusion were off by 0.50 eV, or 54% of their measured size. Most guests' measurements are of the triple product, which includes segregation, and were compared with the route's top over the guest in the perfect crystal. The median of three of our higher-energy boundaries stood for a polycrystal. Each was taken in its easiest direction, though a real polycrystal needs the harder ones too.", "clean_boundary": {"method": "r²SCAN", "crystal": "bcc", "sigma": 9, "disorientation_deg": 38.94, "energy_J_m2": 2.092, "excess_volume_A": 0.28, "work_of_separation_J_m2": 4.62, "roomiest_hole_radius_A": 2.16, "roomiest_hole_radius_in_the_bulk_A": 1.76, "repeat_in_coincidence_cells": 1, "found_by": "A search of 4,079 trials on interatomic potentials, ranked by the learned PET-MAD, varied the grains' slide, the boundary's number of atoms and its repeat, at the crystal's composition. r²SCAN relaxed the lowest candidates, and this is the lowest of those that ended soundly, or the simplest that ties with it."}, "in_the_perfect_crystal": [{"defect": "Os on a site", "searched": {"PET-MAD": {"starts": 5, "forms": 1}, "r²SCAN": {"forms": 1}}, "forms": [{"form": "A", "Os": {"neighbours_A": {"Mo": [2.74, 2.74, 2.74, 2.74, 2.74, 2.74, 2.74, 2.74, 3.13, 3.13, 3.13, 3.13, 3.13, 3.13]}, "next_atom_beyond_those_A": 4.45, "Voronoi_volume_A3": 15.7, "from_the_nearest_Mo_site_A": 0.0, "Bader_charge_e": -1.23}, "over_the_lowest_form_eV": {"r²SCAN": 0.0}}], "lowest_form_over_the_lowest_state_of_Os_here_eV": {"r²SCAN": 0.0, "PBEsol": 0.0, "RPBE": 0.0}}, {"defect": "Os in place of Mo, with one Mo vacancy", "searched": {"PET-MAD": {"starts": 25, "forms": 6, "paths": 15}, "r²SCAN": {"forms": 2, "paths": 2}}, "forms": [{"form": "A", "Os": {"neighbours_A": {"Mo": [2.69, 2.71, 2.71, 2.71, 2.73, 2.73, 2.73, 3.12, 3.12, 3.12, 3.13, 3.13, 3.13]}, "next_atom_beyond_those_A": 4.44, "Voronoi_volume_A3": 16.9, "from_the_nearest_Mo_site_A": 0.01, "Bader_charge_e": -1.16}, "emptiest_Mo_site_before_it_was_emptied": {"neighbours_A": {"Mo": [2.73, 2.73, 2.73, 2.73, 2.73, 2.73, 2.73, 2.73, 3.15, 3.15, 3.15, 3.15, 3.15, 3.15]}, "next_atom_beyond_those_A": 4.46, "Voronoi_volume_A3": 15.6}, "nearest_atom_to_that_site_now_A": 2.69, "Os_to_that_A": 2.74, "over_the_lowest_form_eV": {"r²SCAN": 0.0}}, {"form": "B", "Os": {"neighbours_A": {"Mo": [2.69, 2.69, 2.69, 2.69, 2.76, 2.76, 2.77, 2.77, 3.12, 3.13, 3.13, 3.13, 3.19]}, "next_atom_beyond_those_A": 4.39, "Voronoi_volume_A3": 15.9, "from_the_nearest_Mo_site_A": 0.05, "Bader_charge_e": -1.28}, "emptiest_Mo_site_before_it_was_emptied": {"neighbours_A": {"Mo": [2.73, 2.73, 2.73, 2.73, 2.73, 2.73, 2.73, 2.73, 3.15, 3.15, 3.15, 3.15, 3.15, 3.15]}, "next_atom_beyond_those_A": 4.46, "Voronoi_volume_A3": 15.6}, "nearest_atom_to_that_site_now_A": 2.7, "Os_to_that_A": 3.1, "over_the_lowest_form_eV": {"r²SCAN": 0.09}}], "lowest_form_over_the_lowest_state_of_Os_here_eV": {"r²SCAN": 2.7, "PBEsol": 2.64, "RPBE": 2.42}, "main_hops": [{"hop": 1, "between_forms": ["A", "A"], "atoms_that_move_A": [["Os", 2.76]], "Os_at_the_top": {"neighbours_A": {"Mo": [2.65, 2.65, 2.65, 2.65, 2.65, 2.65]}, "next_atom_beyond_those_A": 3.35, "Voronoi_volume_A3": 18.9, "Bader_charge_e": -0.92}, "top_over_its_two_ends_eV": {"r²SCAN": [1.43, 1.43]}, "top_over_the_lowest_form_eV": {"r²SCAN": 1.43}}], "lowest_route_in_any_direction": {"hops_in_a_repeat": 5, "repeat_A": 2.74, "highest_hop": 1, "migration_barrier_eV": {"r²SCAN": 1.43, "PBEsol": 1.27, "RPBE": 1.2}}}, {"defect": "Os as an interstitial, or on a site beside an interstitial Mo atom", "not_calculated": "The learned potential put this defect's forms, and any routes that it found, over 1 eV above another's."}], "at_the_boundary": [{"defect": "Os on a site", "searched": {"PET-MAD": {"starts": 28, "forms": 14}, "r²SCAN": {"forms": 2}}, "forms": [{"form": "A", "Os": {"height_A": 0.09, "neighbours_A": {"Mo": [2.52, 2.57, 2.64, 2.66, 2.66, 2.66, 2.66, 2.94, 2.94, 3.01, 3.02]}, "next_atom_beyond_those_A": 4.2, "Voronoi_volume_A3": 14.7, "from_the_nearest_Mo_site_A": 0.01, "Bader_charge_e": -1.35}, "over_the_lowest_form_eV": {"r²SCAN": 0.0}}, {"form": "B", "Os": {"height_A": 0.11, "neighbours_A": {"Mo": [2.54, 2.56, 2.64, 2.66, 2.66, 2.67, 2.67, 2.93, 2.95, 3.01, 3.01]}, "next_atom_beyond_those_A": 4.21, "Voronoi_volume_A3": 14.7, "from_the_nearest_Mo_site_A": 0.03, "Bader_charge_e": -1.35}, "over_the_lowest_form_eV": {"r²SCAN": 0.02}}], "lowest_form_over_the_lowest_state_of_Os_here_eV": {"r²SCAN": 0.0, "PBEsol": 0.0, "RPBE": 0.0}}, {"defect": "Os in place of Mo, with one Mo vacancy", "searched": {"PET-MAD": {"starts": 284, "forms": 290, "paths": 292}, "r²SCAN": {"forms": 16, "paths": 8, "further_tops_looked_at": 4}}, "forms": [{"form": "A", "Os": {"height_A": 0.09, "neighbours_A": {"Mo": [2.54, 2.58, 2.64, 2.65, 2.66, 2.66, 2.66, 2.9, 2.93, 2.97, 2.97]}, "next_atom_beyond_those_A": 4.2, "Voronoi_volume_A3": 14.6, "from_the_nearest_Mo_site_A": 0.03, "Bader_charge_e": -1.35}, "emptiest_Mo_site_before_it_was_emptied": {"height_A": 1.26, "neighbours_A": {"Mo": [2.64, 2.64, 2.67, 2.67, 2.67, 2.67, 2.73, 3.07, 3.14, 3.19, 3.19, 3.38, 3.38]}, "next_atom_beyond_those_A": 4.15, "Voronoi_volume_A3": 16.3}, "nearest_atom_to_that_site_now_A": 1.49, "Os_to_that_A": 6.22, "host_atoms_well_off_their_sites": 1, "over_the_lowest_form_eV": {"r²SCAN": 0.0}}, {"form": "B", "Os": {"height_A": 0.1, "neighbours_A": {"Mo": [2.5, 2.56, 2.65, 2.65, 2.66, 2.67, 2.69, 2.9, 2.92, 3.0, 3.01]}, "next_atom_beyond_those_A": 4.18, "Voronoi_volume_A3": 14.6, "from_the_nearest_Mo_site_A": 0.02, "Bader_charge_e": -1.32}, "emptiest_Mo_site_before_it_was_emptied": {"height_A": 0.08, "neighbours_A": {"Mo": [2.55, 2.6, 2.64, 2.67, 2.67, 2.67, 2.67, 2.96, 2.97, 3.07, 3.07]}, "next_atom_beyond_those_A": 4.21, "Voronoi_volume_A3": 15.1}, "nearest_atom_to_that_site_now_A": 2.17, "Os_to_that_A": 5.21, "over_the_lowest_form_eV": {"r²SCAN": 0.05}}, {"form": "C", "Os": {"height_A": 0.02, "neighbours_A": {"Mo": [2.48, 2.56, 2.6, 2.6, 2.66, 2.7, 2.82, 2.95, 3.05, 3.06, 3.1]}, "next_atom_beyond_those_A": 4.04, "Voronoi_volume_A3": 15.3, "from_the_nearest_Mo_site_A": 0.1, "Bader_charge_e": -1.26}, "emptiest_Mo_site_before_it_was_emptied": {"height_A": 1.94, "neighbours_A": {"Mo": [2.55, 2.64, 2.66, 2.7, 2.7, 2.79, 3.1, 3.1, 3.13, 3.19, 3.19, 3.21, 3.21]}, "next_atom_beyond_those_A": 4.03, "Voronoi_volume_A3": 16.7}, "nearest_atom_to_that_site_now_A": 1.5, "Os_to_that_A": 4.27, "host_atoms_well_off_their_sites": 1, "over_the_lowest_form_eV": {"r²SCAN": 0.1}}, {"form": "D", "Os": {"height_A": 0.2, "neighbours_A": {"Mo": [2.5, 2.55, 2.59, 2.6, 2.66, 2.71, 2.79, 2.97, 3.03, 3.06, 3.1]}, "next_atom_beyond_those_A": 4.05, "Voronoi_volume_A3": 15.3, "from_the_nearest_Mo_site_A": 0.14, "Bader_charge_e": -1.26}, "emptiest_Mo_site_before_it_was_emptied": {"height_A": 1.47, "neighbours_A": {"Mo": [2.63, 2.64, 2.67, 2.67, 2.68, 2.68, 2.73, 2.85, 3.07, 3.17, 3.17, 3.29, 3.29]}, "next_atom_beyond_those_A": 4.32, "Voronoi_volume_A3": 15.7}, "nearest_atom_to_that_site_now_A": 1.52, "Os_to_that_A": 2.55, "host_atoms_well_off_their_sites": 1, "over_the_lowest_form_eV": {"r²SCAN": 0.12}}, {"form": "E", "Os": {"height_A": 1.46, "neighbours_A": {"Mo": [2.58, 2.59, 2.61, 2.61, 2.66, 2.67]}, "next_atom_beyond_those_A": 2.99, "Voronoi_volume_A3": 16.3, "from_the_nearest_Mo_site_A": 0.05, "Bader_charge_e": -1.21}, "emptiest_Mo_site_before_it_was_emptied": {"height_A": 0.08, "neighbours_A": {"Mo": [2.55, 2.6, 2.64, 2.67, 2.67, 2.67, 2.67, 2.96, 2.97, 3.07, 3.07]}, "next_atom_beyond_those_A": 4.21, "Voronoi_volume_A3": 15.1}, "nearest_atom_to_that_site_now_A": 2.25, "Os_to_that_A": 2.67, "over_the_lowest_form_eV": {"r²SCAN": 0.29}}, {"form": "F", "Os": {"height_A": 0.16, "neighbours_A": {"Mo": [2.53, 2.54, 2.54, 2.63, 2.67, 2.69, 2.8, 2.96, 2.98, 3.07]}, "next_atom_beyond_those_A": 4.03, "Voronoi_volume_A3": 15.8, "from_the_nearest_Mo_site_A": 0.1, "Bader_charge_e": -1.28}, "emptiest_Mo_site_before_it_was_emptied": {"height_A": 1.47, "neighbours_A": {"Mo": [2.63, 2.64, 2.67, 2.67, 2.68, 2.68, 2.73, 2.85, 3.07, 3.17, 3.17, 3.29, 3.29]}, "next_atom_beyond_those_A": 4.32, "Voronoi_volume_A3": 15.7}, "nearest_atom_to_that_site_now_A": 2.41, "Os_to_that_A": 2.6, "over_the_lowest_form_eV": {"r²SCAN": 0.44}}, {"form": "G", "Os": {"height_A": 2.19, "neighbours_A": {"Mo": [2.52, 2.59, 2.65, 2.66, 2.66, 2.8, 3.03, 3.06, 3.06, 3.15, 3.18, 3.19, 3.29]}, "next_atom_beyond_those_A": 4.09, "Voronoi_volume_A3": 16.2, "from_the_nearest_Mo_site_A": 0.15, "Bader_charge_e": -1.14}, "emptiest_Mo_site_before_it_was_emptied": {"height_A": 0.08, "neighbours_A": {"Mo": [2.55, 2.6, 2.64, 2.67, 2.67, 2.67, 2.67, 2.96, 2.97, 3.07, 3.07]}, "next_atom_beyond_those_A": 4.21, "Voronoi_volume_A3": 15.1}, "nearest_atom_to_that_site_now_A": 2.24, "Os_to_that_A": 4.41, "over_the_lowest_form_eV": {"r²SCAN": 0.73}}, {"form": "H", "Os": {"height_A": 2.15, "neighbours_A": {"Mo": [2.6, 2.61, 2.7, 2.7, 2.83, 2.97, 2.97, 3.11, 3.2, 3.2, 3.27, 3.27]}, "next_atom_beyond_those_A": 4.01, "Voronoi_volume_A3": 18.9, "from_the_nearest_Mo_site_A": 0.08, "Bader_charge_e": -1.02}, "emptiest_Mo_site_before_it_was_emptied": {"height_A": 1.47, "neighbours_A": {"Mo": [2.63, 2.64, 2.67, 2.67, 2.68, 2.68, 2.73, 2.85, 3.07, 3.17, 3.17, 3.29, 3.29]}, "next_atom_beyond_those_A": 4.32, "Voronoi_volume_A3": 15.7}, "nearest_atom_to_that_site_now_A": 2.39, "Os_to_that_A": 2.6, "over_the_lowest_form_eV": {"r²SCAN": 1.4}}], "lowest_form_over_the_lowest_state_of_Os_here_eV": {"r²SCAN": 1.63, "PBEsol": 1.57, "RPBE": 1.5}, "main_hops": [{"hop": 1, "between_forms": ["E", "F"], "atoms_that_move_A": [["Os", 2.59]], "Os_at_the_top": {"height_A": 0.84, "neighbours_A": {"Mo": [2.42, 2.47, 2.55, 2.73, 2.74, 2.95, 3.04, 3.05]}, "next_atom_beyond_those_A": 3.09, "Voronoi_volume_A3": 16.7, "Bader_charge_e": -1.13}, "top_over_its_two_ends_eV": {"r²SCAN": [1.31, 1.16]}, "top_over_the_lowest_form_eV": {"r²SCAN": 1.6}}, {"hop": 2, "between_forms": ["D", "E"], "atoms_that_move_A": [["Os", 2.55], ["Mo", 1.36]], "Os_at_the_top": {"height_A": 0.83, "neighbours_A": {"Mo": [2.42, 2.47, 2.55, 2.73, 2.74, 2.96, 3.05, 3.05]}, "next_atom_beyond_those_A": 3.08, "Voronoi_volume_A3": 16.7, "Bader_charge_e": -1.13}, "top_over_its_two_ends_eV": {"r²SCAN": [1.48, 1.31]}, "top_over_the_lowest_form_eV": {"r²SCAN": 1.6}}, {"hop": 3, "between_forms": ["H", "G"], "atoms_that_move_A": [["Mo", 2.39]], "Mo_at_the_top": {"height_A": 0.71, "neighbours_A": {"Mo": [2.4, 2.52, 2.59, 2.61]}, "next_atom_beyond_those_A": 2.88, "Voronoi_volume_A3": 18.1, "Bader_charge_e": -0.02}, "top_over_its_two_ends_eV": {"r²SCAN": [0.59, 1.26]}, "top_over_the_lowest_form_eV": {"r²SCAN": 1.99}}], "lowest_route_along_[1-10]": {"hops_in_a_repeat": 10, "repeat_A": {"[1-10]": 4.46, "[22-1]": 0.0}, "highest_hop": 1, "migration_barrier_eV": {"r²SCAN": 1.6, "PBEsol": 1.5, "RPBE": 1.48}}, "lowest_route_along_[22-1]": {"hops_in_a_repeat": 18, "repeat_A": {"[1-10]": 2.23, "[22-1]": 4.73}, "highest_hop": 3, "migration_barrier_eV": {"r²SCAN": 1.99, "PBEsol": 1.9, "RPBE": 1.85}}}, {"defect": "Os as an interstitial, or on a site beside an interstitial Mo atom", "searched": {"PET-MAD": {"starts": 180, "forms": 105, "paths": 883}, "r²SCAN": {"forms": 27, "paths": 22, "further_tops_looked_at": 84}}, "forms": [{"form": "A", "Os": {"height_A": 0.09, "neighbours_A": {"Mo": [2.38, 2.52, 2.53, 2.6, 2.6, 2.63, 2.74]}, "next_atom_beyond_those_A": 3.29, "Voronoi_volume_A3": 15.5, "from_the_nearest_Mo_site_A": 1.32, "Bader_charge_e": -1.02}, "host_atoms_well_off_their_sites": 1, "over_the_lowest_form_eV": {"r²SCAN": 0.0}}, {"form": "B", "Os": {"height_A": 0.1, "neighbours_A": {"Mo": [2.38, 2.52, 2.53, 2.6, 2.61, 2.62, 2.74]}, "next_atom_beyond_those_A": 3.28, "Voronoi_volume_A3": 15.5, "from_the_nearest_Mo_site_A": 1.32, "Bader_charge_e": -1.02}, "host_atoms_well_off_their_sites": 1, "over_the_lowest_form_eV": {"r²SCAN": 0.02}}, {"form": "C", "Os": {"height_A": 0.37, "neighbours_A": {"Mo": [2.39, 2.49, 2.53, 2.64, 2.65, 2.82, 2.83, 2.93, 2.93]}, "next_atom_beyond_those_A": 3.17, "Voronoi_volume_A3": 15.0, "from_the_nearest_Mo_site_A": 1.5, "Bader_charge_e": -1.21}, "host_atoms_well_off_their_sites": 1, "over_the_lowest_form_eV": {"r²SCAN": 0.28}}, {"form": "D", "Os": {"height_A": 1.27, "neighbours_A": {"Mo": [2.61, 2.66, 2.66, 2.67, 2.73, 2.73, 2.74, 3.05, 3.1, 3.1, 3.17, 3.34, 3.34]}, "next_atom_beyond_those_A": 4.22, "Voronoi_volume_A3": 16.2, "from_the_nearest_Mo_site_A": 0.01, "Bader_charge_e": -1.19}, "Mo_atom_farthest_off_a_site": {"height_A": 0.48, "neighbours_A": {"Mo": [2.38, 2.49, 2.55, 2.68, 2.68, 2.83, 2.95, 2.96, 2.97, 3.08, 3.09]}, "next_atom_beyond_those_A": 3.69, "Voronoi_volume_A3": 15.2, "from_the_nearest_Mo_site_A": 1.43}, "Os_to_that_A": 4.68, "host_atoms_well_off_their_sites": 2, "over_the_lowest_form_eV": {"r²SCAN": 0.67}}, {"form": "E", "Os": {"height_A": 1.27, "neighbours_A": {"Mo": [2.31, 2.47, 2.55, 2.55, 2.67, 2.72, 2.73]}, "next_atom_beyond_those_A": 3.07, "Voronoi_volume_A3": 14.9, "from_the_nearest_Mo_site_A": 0.97, "Bader_charge_e": -1.11}, "Mo_atom_farthest_off_a_site": {"height_A": 1.03, "neighbours_A": {"Os": [2.31], "Mo": [2.51, 2.56, 2.57, 2.67, 2.74, 2.86]}, "next_atom_beyond_those_A": 3.1, "Voronoi_volume_A3": 15.3, "from_the_nearest_Mo_site_A": 1.34}, "Os_to_that_A": 2.31, "host_atoms_well_off_their_sites": 1, "over_the_lowest_form_eV": {"r²SCAN": 0.89}}, {"form": "F", "Os": {"height_A": 1.29, "neighbours_A": {"Mo": [2.62, 2.66, 2.7, 2.7, 2.7, 2.71, 2.71]}, "next_atom_beyond_those_A": 3.05, "Voronoi_volume_A3": 16.4, "from_the_nearest_Mo_site_A": 0.08, "Bader_charge_e": -1.21}, "Mo_atom_farthest_off_a_site": {"height_A": 1.07, "neighbours_A": {"Mo": [2.26, 2.53, 2.57, 2.58, 2.64, 2.64]}, "next_atom_beyond_those_A": 2.94, "Voronoi_volume_A3": 15.1, "from_the_nearest_Mo_site_A": 1.39}, "Os_to_that_A": 5.08, "host_atoms_well_off_their_sites": 2, "over_the_lowest_form_eV": {"r²SCAN": 1.16}}, {"form": "G", "Os": {"height_A": 1.22, "neighbours_A": {"Mo": [2.48, 2.65, 2.66, 2.66, 2.71, 2.72, 2.72, 2.9, 3.05, 3.2]}, "next_atom_beyond_those_A": 3.21, "Voronoi_volume_A3": 15.7, "from_the_nearest_Mo_site_A": 0.27, "Bader_charge_e": -1.19}, "Mo_atom_farthest_off_a_site": {"height_A": 1.12, "neighbours_A": {"Mo": [2.3, 2.52, 2.56, 2.57, 2.58], "Os": [2.65]}, "next_atom_beyond_those_A": 2.99, "Voronoi_volume_A3": 15.0, "from_the_nearest_Mo_site_A": 1.46}, "Os_to_that_A": 2.65, "host_atoms_well_off_their_sites": 2, "over_the_lowest_form_eV": {"r²SCAN": 1.23}}], "lowest_form_over_the_lowest_state_of_Os_here_eV": {"r²SCAN": 1.34, "PBEsol": 1.29, "RPBE": 1.16}, "main_hops": [{"hop": 1, "between_forms": ["E", "A"], "atoms_that_move_A": [["Os", 1.75], ["Mo", 1.56]], "Os_at_the_top": {"height_A": 0.96, "neighbours_A": {"Mo": [2.3, 2.39, 2.6, 2.69, 2.74, 2.78, 2.85]}, "next_atom_beyond_those_A": 2.96, "Voronoi_volume_A3": 15.3, "Bader_charge_e": -1.1}, "top_over_its_two_ends_eV": {"r²SCAN": [0.32, 1.21]}, "top_over_the_lowest_form_eV": {"r²SCAN": 1.21}}, {"hop": 2, "between_forms": ["G", "C"], "atoms_that_move_A": [["Os", 1.26], ["Mo", 1.21]], "Os_at_the_top": {"height_A": 0.96, "neighbours_A": {"Mo": [2.42, 2.6, 2.61, 2.72, 2.73, 2.78, 2.78, 2.97, 2.97]}, "next_atom_beyond_those_A": 3.21, "Voronoi_volume_A3": 15.8, "Bader_charge_e": -1.16}, "top_over_its_two_ends_eV": {"r²SCAN": [0.1, 1.04]}, "top_over_the_lowest_form_eV": {"r²SCAN": 1.33}}, {"hop": 3, "between_forms": ["one that isn't listed", "G"], "atoms_that_move_A": [["Mo", 1.74], ["Mo", 1.61]], "Mo_at_the_top": {"height_A": 0.95, "neighbours_A": {"Mo": [2.26, 2.42, 2.57, 2.74, 2.8, 2.84, 2.95, 2.95], "Os": [2.77]}, "next_atom_beyond_those_A": 3.42, "Voronoi_volume_A3": 15.4, "Bader_charge_e": 0.03}, "top_over_the_lowest_form_eV": {"r²SCAN": 1.42}}, {"hop": 4, "between_forms": ["F", "D"], "atoms_that_move_A": [["Mo", 1.34], ["Mo", 1.27]], "Mo_at_the_top": {"height_A": 1.08, "neighbours_A": {"Mo": [2.42, 2.62, 2.68, 2.68, 2.72, 2.83, 2.83, 3.05, 3.05, 3.14, 3.19]}, "next_atom_beyond_those_A": 3.63, "Voronoi_volume_A3": 16.1, "Bader_charge_e": -0.1}, "top_over_its_two_ends_eV": {"r²SCAN": [0.33, 0.82]}, "top_over_the_lowest_form_eV": {"r²SCAN": 1.49}}], "lowest_route_along_[1-10]": {"hops_in_a_repeat": 6, "repeat_A": {"[1-10]": 4.46, "[22-1]": 0.0}, "highest_hop": 1, "migration_barrier_eV": {"r²SCAN": 1.21, "PBEsol": 1.21, "RPBE": 1.22}}, "lowest_route_along_[22-1]": {"hops_in_a_repeat": 11, "repeat_A": {"[1-10]": 2.23, "[22-1]": 4.73}, "highest_hop": 4, "migration_barrier_eV": {"r²SCAN": 1.49, "PBEsol": 1.45, "RPBE": 1.5}}}], "result": {"in the perfect crystal": {"carried_in_r²SCAN_by": "Os in place of Mo, with one Mo vacancy", "activation_energy_eV": {"r²SCAN": 4.14, "PBEsol": 3.91, "RPBE": 3.63}}, "along [1-10]": {"carried_in_r²SCAN_by": "Os as an interstitial, or on a site beside an interstitial Mo atom", "activation_energy_eV": {"r²SCAN": 2.56, "PBEsol": 2.5, "RPBE": 2.38}}, "along [22-1]": {"carried_in_r²SCAN_by": "Os as an interstitial, or on a site beside an interstitial Mo atom", "activation_energy_eV": {"r²SCAN": 2.83, "PBEsol": 2.74, "RPBE": 2.66}}, "segregation_energy_eV_negative_if_bound": {"r²SCAN": -1.15, "PBEsol": -1.1, "RPBE": -1.08}, "easiest_top_over_the_lowest_state_in_the_perfect_crystal_eV": {"r²SCAN": 1.4, "PBEsol": 1.4, "RPBE": 1.3}, "easiest_direction_less_the_perfect_crystal_eV": {"r²SCAN": -1.58, "PBEsol": -1.41, "RPBE": -1.25}, "agreement": "The methods agree on the sign. In r²SCAN, PBEsol and RPBE the activation energy is lower along the boundary. They span 0.33 eV, or 21% of the largest.", "with_the_segregation_energy_counted": {"about": "That difference plus the segregation energy is the change in the activation energy of the flux of Os, while it's dilute and in equilibrium with the perfect crystal. A strongly bound one soon fills its sites, and then gains less.", "easiest_direction_less_the_perfect_crystal_eV": {"r²SCAN": -2.73, "PBEsol": -2.51, "RPBE": -2.33}, "agreement": "The methods agree on the sign. In r²SCAN, PBEsol and RPBE that flux has a lower activation energy along the boundary. They span 0.40 eV, or 15% of the largest."}, "log10_rates": {"about": "The common logarithm of (kT/h) exp(−E/kT), per second, with that activation energy as E. The prefactor is assumed, and entropies and correlation are left out, so it may be off by a few powers of ten.", "at_100_C": {"easiest direction": {"r²SCAN": -21.7, "PBEsol": -20.9, "RPBE": -19.3, "spread": 2.4}, "perfect crystal": {"r²SCAN": -43.0, "PBEsol": -39.9, "RPBE": -36.1, "spread": 6.9}}, "at_400_C": {"easiest direction": {"r²SCAN": -6.0, "PBEsol": -5.6, "RPBE": -4.7, "spread": 1.3}, "perfect crystal": {"r²SCAN": -17.8, "PBEsol": -16.1, "RPBE": -14.0, "spread": 3.8}}}}, "structures": {"of": "Os as an interstitial, or on a site beside an interstitial Mo atom, at the boundary, relaxed in r²SCAN", "cell_A": [[8.9117, 0.0, 0.0], [0.0, 9.4523, 0.0], [0.0, 0.0, 27.2938]], "boundary_at_z_A": 13.65, "symbols": "Mo Mo Mo Mo Mo Mo Mo Mo Mo Mo Mo Mo Mo Mo Mo Mo Mo Mo Mo Mo Mo Mo Mo Mo Mo Mo Mo Mo Mo Mo Mo Mo Mo Mo Mo Mo Mo Mo Mo Mo Mo Mo Mo Mo Mo Mo Mo Mo Mo Mo Mo Mo Mo Mo Mo Mo Mo Mo Mo Mo Mo Mo Mo Mo Mo Mo Mo Mo Mo Mo Mo Mo Mo Mo Mo Mo Mo Mo Mo Mo Mo Mo Mo Mo Mo Mo Mo Mo Mo Mo Mo Mo Mo Mo Mo Mo Mo Mo Mo Mo Mo Mo Mo Mo Mo Mo Mo Mo Mo Mo Mo Mo Mo Mo Mo Mo Mo Mo Mo Mo Mo Mo Mo Mo Mo Mo Mo Mo Mo Mo Mo Mo Mo Mo Mo Mo Mo Mo Mo Mo Mo Mo Mo Mo Os", "lowest_form_A": [[1.11, 3.7, 0.08], [1.11, 1.07, 0.3], [-1.11, 3.19, 1.47], [3.34, 0.53, 25.36], [-1.11, 3.08, 26.03], [5.57, 3.7, 0.08], [5.57, 1.07, 0.3], [3.34, 3.19, 1.47], [7.8, 0.53, 25.36], [3.34, 3.08, 26.03], [3.34, 8.43, 0.08], [3.34, 5.8, 0.3], [1.11, 7.92, 1.47], [5.57, 5.26, 25.36], [1.11, 7.8, 26.03], [7.8, 8.43, 0.08], [7.8, 5.8, 0.3], [5.57, 7.92, 1.47], [10.03, 5.26, 25.36], [5.57, 7.8, 26.03], [3.34, 0.62, 2.08], [1.12, 2.65, 2.84], [1.12, 0.06, 3.54], [3.34, 2.12, 4.33], [1.12, 4.24, 5.03], [1.12, 1.62, 5.78], [-1.11, 3.72, 6.49], [3.34, 1.08, 7.29], [1.12, 3.19, 7.99], [1.12, 0.57, 8.72], [-1.11, 2.68, 9.44], [3.34, 0.02, 10.24], [1.11, 2.15, 10.96], [-1.12, 4.16, 11.66], [3.34, 1.59, 12.36], [1.03, 1.11, 13.73], [1.12, 3.67, 13.98], [3.33, 1.5, 15.13], [-1.12, 4.1, 15.8], [1.12, 2.07, 16.55], [1.12, 4.65, 17.26], [-1.12, 2.6, 18.05], [1.12, 0.49, 18.78], [1.12, 3.1, 19.5], [3.34, 0.99, 20.21], [-1.11, 3.64, 21.0], [1.12, 1.53, 21.71], [1.12, 4.14, 22.45], [3.34, 2.02, 23.16], [-1.11, 4.68, 23.95], [1.12, 2.56, 24.66], [7.8, 0.62, 2.07], [5.57, 2.66, 2.84], [5.57, 0.06, 3.54], [7.8, 2.12, 4.32], [5.57, 4.24, 5.03], [5.57, 1.62, 5.78], [3.34, 3.72, 6.5], [7.8, 1.08, 7.27], [5.56, 3.19, 8.0], [5.57, 0.56, 8.72], [3.34, 2.67, 9.47], [7.8, 0.04, 10.19], [5.56, 2.15, 10.96], [3.34, 4.16, 11.72], [7.81, 1.66, 12.34], [5.63, 1.14, 13.73], [5.57, 3.69, 14.01], [7.81, 1.59, 15.16], [3.34, 4.1, 15.74], [5.56, 2.08, 16.54], [5.56, 4.66, 17.25], [3.34, 2.59, 18.02], [5.57, 0.48, 18.77], [5.56, 3.1, 19.49], [7.8, 1.0, 20.22], [3.34, 3.63, 20.99], [5.57, 1.52, 21.71], [5.57, 4.14, 22.45], [7.8, 2.02, 23.17], [3.34, 4.68, 23.95], [5.57, 2.56, 24.66], [5.57, 5.35, 2.08], [3.34, 7.38, 2.85], [3.34, 4.78, 3.54], [5.57, 6.85, 4.33], [3.34, 8.97, 5.03], [3.34, 6.34, 5.79], [1.12, 8.45, 6.5], [5.57, 5.8, 7.28], [3.34, 7.91, 8.0], [3.34, 5.29, 8.76], [1.12, 7.38, 9.46], [5.56, 4.73, 10.22], [3.35, 6.88, 11.0], [1.02, 8.95, 11.56], [5.62, 6.25, 12.33], [3.34, 5.75, 13.73], [4.43, 8.32, 13.73], [5.62, 6.22, 15.16], [1.02, 8.89, 15.92], [3.35, 6.82, 16.49], [3.34, 9.4, 17.26], [1.11, 7.3, 18.04], [3.34, 5.2, 18.71], [3.34, 7.82, 19.49], [5.57, 5.72, 20.21], [1.12, 8.36, 21.0], [3.34, 6.24, 21.7], [3.34, 8.87, 22.45], [5.57, 6.75, 23.17], [1.12, 9.41, 23.95], [3.34, 7.28, 24.66], [10.03, 5.35, 2.08], [7.8, 7.38, 2.85], [7.8, 4.78, 3.54], [10.03, 6.85, 4.33], [7.8, 8.97, 5.02], [7.8, 6.34, 5.78], [5.57, 8.44, 6.5], [10.03, 5.8, 7.28], [7.8, 7.91, 7.97], [7.8, 5.28, 8.73], [5.57, 7.38, 9.45], [10.03, 4.72, 10.22], [7.8, 6.86, 10.93], [5.69, 8.94, 11.58], [9.96, 6.23, 12.32], [7.8, 5.72, 13.72], [7.69, 8.36, 13.85], [9.97, 6.2, 15.17], [5.68, 8.88, 15.9], [7.8, 6.79, 16.56], [7.79, 9.42, 17.3], [5.57, 7.3, 18.05], [7.8, 5.2, 18.75], [7.8, 7.82, 19.51], [10.03, 5.72, 20.21], [5.57, 8.36, 21.0], [7.8, 6.24, 21.71], [7.8, 8.87, 22.46], [10.03, 6.75, 23.17], [5.57, 9.41, 23.95], [7.8, 7.28, 24.66], [2.06, 8.17, 13.74]], "top_of_the_easiest_route_A": [[1.11, 3.7, 0.08], [1.11, 1.07, 0.3], [-1.11, 3.19, 1.47], [3.34, 0.53, 25.36], [-1.11, 3.08, 26.03], [5.57, 3.7, 0.08], [5.57, 1.07, 0.3], [3.34, 3.19, 1.47], [7.8, 0.53, 25.36], [3.34, 3.08, 26.03], [3.34, 8.43, 0.08], [3.34, 5.8, 0.3], [1.11, 7.92, 1.47], [5.57, 5.26, 25.36], [1.11, 7.8, 26.03], [7.8, 8.43, 0.08], [7.8, 5.8, 0.3], [5.57, 7.92, 1.47], [10.03, 5.26, 25.36], [5.57, 7.8, 26.03], [3.37, 0.63, 2.07], [1.15, 2.66, 2.85], [1.16, 0.06, 3.54], [3.4, 2.13, 4.33], [1.18, 4.26, 5.03], [1.2, 1.63, 5.79], [-1.02, 3.74, 6.5], [3.45, 1.1, 7.28], [1.23, 3.21, 8.0], [1.25, 0.59, 8.74], [-0.98, 2.71, 9.46], [3.5, 0.06, 10.23], [1.26, 2.18, 10.98], [-0.97, 4.2, 11.68], [3.46, 1.71, 12.38], [1.13, 0.99, 13.75], [1.11, 3.62, 13.97], [3.27, 1.5, 15.12], [-1.24, 4.1, 15.78], [0.99, 2.06, 16.55], [1.0, 4.63, 17.26], [-1.23, 2.58, 18.04], [1.0, 0.46, 18.78], [1.02, 3.07, 19.5], [3.25, 0.97, 20.21], [-1.19, 3.62, 21.0], [1.05, 1.51, 21.71], [1.06, 4.13, 22.45], [3.3, 2.01, 23.17], [-1.14, 4.67, 23.95], [1.1, 2.55, 24.66], [7.82, 0.63, 2.07], [5.6, 2.66, 2.84], [5.62, 0.06, 3.54], [7.86, 2.13, 4.32], [5.64, 4.26, 5.03], [5.65, 1.63, 5.78], [3.43, 3.74, 6.5], [7.91, 1.1, 7.27], [5.68, 3.21, 7.98], [5.7, 0.6, 8.71], [3.46, 2.7, 9.46], [8.01, 0.07, 10.19], [5.72, 2.2, 10.95], [3.44, 4.23, 11.68], [7.96, 1.65, 12.36], [5.66, 1.13, 13.69], [5.5, 3.71, 14.06], [7.72, 1.58, 15.12], [3.24, 4.09, 15.75], [5.44, 2.05, 16.52], [5.46, 4.64, 17.24], [3.23, 2.56, 18.02], [5.44, 0.45, 18.74], [5.47, 3.08, 19.49], [7.7, 0.97, 20.22], [3.27, 3.62, 20.99], [5.5, 1.51, 21.7], [5.52, 4.13, 22.45], [7.75, 2.01, 23.17], [3.32, 4.67, 23.95], [5.55, 2.55, 24.66], [5.6, 5.35, 2.08], [3.38, 7.39, 2.85], [3.39, 4.79, 3.54], [5.63, 6.86, 4.32], [3.41, 8.98, 5.02], [3.42, 6.35, 5.78], [1.21, 8.46, 6.5], [5.67, 5.82, 7.27], [3.45, 7.94, 7.98], [3.46, 5.3, 8.73], [1.26, 7.42, 9.47], [5.7, 4.75, 10.21], [3.5, 6.85, 10.9], [1.3, 8.93, 11.68], [5.71, 6.26, 12.31], [3.34, 5.75, 13.72], [4.19, 8.49, 12.98], [5.47, 6.28, 15.1], [0.74, 8.88, 15.98], [3.22, 6.71, 16.62], [3.2, 9.37, 17.28], [0.97, 7.28, 18.08], [3.24, 5.15, 18.76], [3.24, 7.8, 19.51], [5.48, 5.7, 20.21], [1.04, 8.34, 21.01], [3.28, 6.23, 21.71], [3.29, 8.86, 22.46], [5.53, 6.74, 23.17], [1.09, 9.4, 23.95], [3.33, 7.28, 24.66], [10.05, 5.35, 2.08], [7.83, 7.39, 2.85], [7.85, 4.79, 3.54], [10.09, 6.86, 4.33], [7.87, 8.98, 5.02], [7.88, 6.35, 5.78], [5.66, 8.46, 6.49], [10.13, 5.82, 7.29], [7.92, 7.93, 7.97], [7.93, 5.31, 8.74], [5.72, 7.4, 9.41], [10.14, 4.77, 10.25], [7.97, 6.88, 10.96], [5.95, 8.98, 11.49], [10.13, 6.39, 12.41], [7.8, 5.74, 13.73], [7.61, 8.36, 13.99], [9.88, 6.16, 15.18], [5.42, 8.84, 15.76], [7.64, 6.76, 16.55], [7.6, 9.39, 17.29], [5.44, 7.29, 18.04], [7.69, 5.17, 18.74], [7.69, 7.8, 19.51], [9.94, 5.69, 20.22], [5.49, 8.34, 21.0], [7.73, 6.23, 21.71], [7.74, 8.86, 22.46], [9.98, 6.74, 23.17], [5.54, 9.4, 23.95], [7.78, 7.28, 24.66], [2.59, 8.24, 14.61]]}, "run_times": ["search for forms and paths on the learned potential PET-MAD, 37 runs (127 to 145 atoms): 2 to 1,403 s each on 8 vCPUs (AMD EPYC 9755).", "search for forms and paths on the learned potential PET-MAD, 3 runs (143 to 145 atoms): 60 to 8,676 s each on 16 vCPUs (AMD EPYC 9755, Intel Xeon 6975P-C).", "force constants on the learned potential PET-MAD, from which DFT's optimiser starts, 33 runs (143 to 145 atoms): 40 to 282 s each on 8 vCPUs (AMD EPYC 9755).", "r²SCAN relaxations of forms, paths and saddles in the DFT code, 41 runs (143 to 145 atoms): 17 to 200 s each on one H100.", "r²SCAN single point, with a search for lower electronic states, in the DFT code, 29 runs (127 to 145 atoms): 33 to 76 s each on one H100.", "PBEsol stresses of the perfect crystal, for its lattice, in the DFT code (1 atoms): 5 s on 16 vCPUs (AMD EPYC).", "PBEsol single point, with a search for lower electronic states, in the DFT code, 14 runs (127 to 145 atoms): 22 to 33 s each on one H100.", "RPBE stresses of the perfect crystal, for its lattice, in the DFT code (1 atoms): 4 s on 16 vCPUs (AMD EPYC).", "RPBE single point, with a search for lower electronic states, in the DFT code, 14 runs (127 to 145 atoms): 16 to 40 s each on one H100.", "r²SCAN single point, with a search for lower electronic states, in the DFT code (144 atoms): 56 s on one H200.", "r²SCAN relaxations of forms, paths and saddles in the DFT code, 5 runs (127 to 128 atoms): 540 to 1,206 s each on 8 vCPUs (AMD EPYC 9755).", "PBEsol single point, with a search for lower electronic states, in the DFT code (128 atoms): 200 s on 16 vCPUs (AMD EPYC).", "RPBE single point, with a search for lower electronic states, in the DFT code (128 atoms): 136 s on 16 vCPUs (AMD EPYC)."]}